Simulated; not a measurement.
{"formula": "PaNpVO6", "space_group": "P-31c", "property": "refractive index and optical absorption", "method": {"name": "r²SCAN by independent particles, moved to HSE06's gap, without excitons, local fields, phonons or spin–orbit coupling", "program": "dft", "known_error": "We have no test on magnets, and in our tests on 54 other crystals with direct gaps over 1.2 eV, it missed the refractive index measured below the gap by 3% on average."}, "notes": ["Spin–orbit coupling, which is left out, splits a partly filled f shell, and may change the gap and this spectrum markedly.", "HSE06 can hold up moments and open a false gap in a compound that is really a metal, as many with one d electron or a mixed valence are.", "The onsets share the error of HSE06's gap. We have no test on such magnets, and in our tests on four magnetic dioxides of actinides HSE06 missed the measured gap by 0.3 eV on average.", "The remaining notes are on the crystal's structure and ground state.", "Few compounds of Pa have been made, so a missing competing phase is likelier than usual.", "A partly filled 5f shell has several states in r²SCAN, and a calculation can end in one that is up to 0.1 eV per atom above the lowest, with another gap and another ranking of the magnetic orders.", "The ground state's moments on neptunium are the spins alone, without the orbital moments that spin–orbit coupling brings. The real moments on neptunium, and their order, may be quite different, or they may vanish.", "r²SCAN puts the filled 5f levels of neptunium too high and the empty ones too low, so the real gap may be much wider than r²SCAN's, as it was by 1.5 to 2 eV in our tests of three dioxides.", "r²SCAN can choose the wrong magnetic order, or give one to a crystal that really has none."], "caution": "Some of these results are doubtful; see the notes after them.", "structure": {"cell": {"a": 5.432, "c": 9.634}, "sites": [["Pa", "2c", "1/3", "2/3", 0.25], ["Np", "2b", 0, 0, 0], ["V", "2d", "2/3", "1/3", 0.25], ["O", "12i", 0.0235, 0.3549, 0.6354]], "relaxed_in": "r²SCAN", "starting_structure": "a calculated one from the Alexandria database"}, "values": {"refractive_index_at_long_wavelengths": 2.25, "electronic_permittivity": 5.08, "refractive_index_at_589_nm": 2.41, "refractive_index_at_589_nm_by_polarisation": {"across c": 2.43, "along c": 2.35}, "birefringence_at_long_wavelengths": 0.089, "birefringence_at_589_nm": 0.089, "abbe_number": null, "onset_of_direct_absorption_at_1_per_μm_eV": 2.5, "onset_above_band_gap_eV": 0.28, "onset_of_direct_absorption_at_10_per_μm_eV": 3.16, "direct_absorption_at_589_nm_per_μm": 0, "efficiency_of_an_ideal_solar_cell_0.5_μm_thick_by_direct_absorption_percent": 11.1}, "ground_state": {"method": "r²SCAN", "program": "dft", "energy_above_hull_meV_per_atom": 117, "magnetic_order": "ferromagnetic"}, "notes_on_the_results": {"notes": ["Every transition is moved up by 1.86 eV, which makes the least direct gap 2.22 eV, as in HSE06. That is also its band gap.", "The transition across r²SCAN's least direct gap, at Γ, is forbidden or nearly so: its Kane energy 2|p|²/m is under 0.01 eV. No transition at that point up to 3.0 eV higher has a mean Kane energy of 1 eV.", "The polarisations' onsets lie close together: their spread, from where one reaches 1 per μm to where all do, is 0.04 eV.", "Up to 9 eV, the mean ε₂, smoothed by 0.1 eV, has peaks of 6.9 at 3.4 eV and 1.1 at 4.3 eV.", "The mean index rises by 0.2277 from 656 to 486 nm, for an Abbe number of 6.2, which doesn't count, since the crystal absorbs at or near those wavelengths.", "Sunlight (AM1.5G) offers 10.3 mA/cm² above the band gap of 2.22 eV, of which a film 500 nm thick on a mirror, with no reflection at its front, absorbs 6.3. With only the radiative loss of a perfect absorber with that gap, a film's efficiency would be 11.1%. That is as uncertain as the absorption near the edge.", "The shift exceeds the gap that it corrects, so the strength of the absorption near the edge is uncertain. Where that absorption is strong, the index is uncertain too, even at long wavelengths. In a magnet one shift for all transitions is crude, and those within an ion's own shell, which colour many such crystals, are missing. With Pa and Np, spin–orbit coupling could lower the edge by anything from almost nothing to about 1.2 eV, and no value from this spectrum is corrected for that. If p, d or f levels of Pa and Np form a band edge, spin–orbit coupling mixes them, which can brighten a weak or forbidden transition, though not one that parity forbids. r²SCAN misplaces the f levels of Pa and Np, so the transitions from or to them are unreliable.", "The remaining notes are on the crystal's structure and ground state.", "The gap depends on the magnetic order: on the k-points of the final runs in r²SCAN, an order with opposed spins at +11.4 meV per Np or V atom has a gap about 0.4 eV wider than the given order's."]}, "run_times": {"this_property": ["HSE06 single point with band energies, 2 runs (18 atoms, 48 k-points, bands at 2 k-points, spin-polarised): 1.8 to 6.7 min each on 16 vCPUs (Intel Xeon).", "PBEsol+U single point, 6 runs (18 atoms, 12 k-points, spin-polarised): 29 s to 2.8 min each on 4 vCPUs (Intel Xeon), summing to 11 min.", "PBEsol+U search for the lowest filling of the orbitals (18 atoms, 12 k-points, spin-polarised, light settings): 2.1 min on 4 vCPUs (Intel Xeon).", "r²SCAN single point with independent-particle optics, 2 runs (18 atoms, 192 k-points, spin-polarised): 22 s (1 k-point for the optics, 80 empty bands) and 18 min (112 empty bands, k·p interpolation between the k-points) on 16 vCPUs.", "Together these used 8.1 vCPU-hours."]}}